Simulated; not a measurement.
{"formula": "KNa5H6", "space_group": "C2/m", "property": "orbital make-up of the electronic states", "method": {"name": "r²SCAN, with Löwdin's projections of the states", "program": "our DFT code", "known_error": "In our tests on 61 crystals, our DFT code and VASP agreed within 0.05 eV on a centre and 1 point on a share nine times in ten, but another choice of orbitals often changes a share by 10 to 60% of itself, and typically moves a centre by 0.1 eV, or by 0.3 for an early metal's d and 0.7 for a metal's p."}, "notes": ["Our DFT code projects the states on free atoms' orbitals, made orthogonal by Löwdin's method, and our own script averages over energy, so counts and shares are approximate.", "A shell's centre is the mean energy of the middle 80% of its filled states, over all its element's atoms, and its marks are the means around their 10% and 90% points. Its count includes its share of the bonds, so a formally empty shell has one too.", "Energies are from the valence-band top, and states are counted down to −12 eV, or −17 for K 3p. A shell may have gaps between its marks, so its centre is a mean and needn't be a level. Weight in a distant band can pull a mark far out, and the centre too.", "The shares of the highest filled and the lowest empty state are means over any states that are degenerate with them. Those within 0.3 eV can differ, since a flatter band nearby can outweigh that state.", "The remaining notes are on the crystal's structure and ground state.", "The gap in r²SCAN is typically 20 to 30% too narrow, by our tests."], "caution": "Some of these results are doubtful; see the notes after them.", "values": {"filled_shells": {"K 3p": {"electrons_per_atom": 6.0, "centre_eV": -12.72, "lower_mark_eV": -12.7, "upper_mark_eV": -12.7}, "H 1s": {"electrons_per_atom": 1.6, "centre_eV": -0.77, "lower_mark_eV": -1.9, "upper_mark_eV": -0.2}}, "shares_within_0.3_eV_of_the_valence_band_top_percent": {"H 1s": 95, "the rest": 5}, "shares_within_0.3_eV_of_the_conduction_band_bottom_percent": {"H 1s": 2, "the rest": 98}, "shares_of_the_highest_filled_state_percent": {"H 1s": 96, "the rest": 4}, "shares_of_the_lowest_empty_state_percent": {"the rest": 100}}, "structure": {"cell": {"a": 6.078, "b": 10.552, "c": 6.053, "beta": 109.4}, "sites": [["K", "2a", 0, 0, 0], ["Na", "2d", 0, 0.5, 0.5], ["Na", "4g", 0, 0.3324, 0], ["Na", "4h", 0, 0.1719, 0.5], ["H", "4i", 0.2659, 0, 0.7317], ["H", "8j", 0.2353, 0.3216, 0.7449]], "relaxed_in": "r²SCAN", "starting_structure": "a calculated one from the Alexandria database"}, "ground_state": {"method": "r²SCAN", "program": "our DFT code", "energy_above_hull_meV_per_atom": 24, "magnetic_order": "none"}, "notes_on_the_results": {"notes": ["The highest energy at which K 3p holds most of the states is −12.69 eV, and the next band begins 9.35 eV above that.", "The rest of the states lies in shells that aren't named, such as most elements' outer s, or in no orbital, as between the atoms. At the conduction-band bottom it is so large that the named shells are a poor description. Most metals' empty p shells aren't projected on, so their neighbours' counts and shares take in part of that weight."]}, "run_times": {"this_property": ["Our DFT code, r²SCAN single point with density of states (12 atoms, 5×5×5 k-mesh, 1,210-point k-mesh for the density of states): 26 s on 16 vCPUs (Intel Xeon)."]}}